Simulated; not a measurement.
{"formula": "SnTe", "space_group": "Fm-3m", "property": "the optical frequencies, with the atoms that move in each", "method": {"name": "lattice dynamics at Γ, starting from the crystal as relaxed in PBEsol", "program": "our DFT code", "run_in": "PBEsol", "as_run": ["Our DFT code calculated the vibrations at Γ by perturbation theory in PBEsol, for the relaxed crystal."], "in_general": "The harmonic frequencies at the zone centre of the primitive cell are calculated in the ground state's own method and magnetic order, for a metal or an insulator. They leave out the longitudinal shift, anharmonicity and the rest of the zone, so they can't show that a crystal is stable. Against 15 or more crystals' measurements, r²SCAN's and HSE06's highest frequency was typically 2 or 3% off, more if soft. Our DFT code gives the force constants, or VASP the forces on displaced atoms, from which our own scripts take them. The scripts impose the crystal's symmetry and the acoustic sum rule, and find the modes."}, "notes": ["Our DFT code calculated the vibrations at Γ by perturbation theory in PBEsol, for the relaxed crystal."], "structure": {"cell": {"a": 6.284}, "sites": [["Sn", "4a", 0, 0, 0], ["Te", "4b", 0.5, 0.5, 0.5]], "relaxed_in": "PBEsol", "starting_structure": "a measured one from the Crystallography Open Database"}, "values": {"lowest_optical_vibration_at_Γ_in_cm⁻¹": 33, "highest_vibration_at_Γ_without_the_longitudinal_shift_in_cm⁻¹": 33}, "notes_on_the_results": {"notes": ["Optical vibrations at Γ in cm⁻¹: 33 (×3). Its kinetic energy is 52% Sn and 48% Te.", "Each element's frequency in cm⁻¹, if one of its atoms moved in every primitive cell, all in step, with the other atoms held, as a root mean square over sites and directions: Sn 24 and Te 23. The root mean square of all the frequencies at Γ, with the three acoustic ones as zero, is 24 cm⁻¹."]}, "run_times": {"this_calculation": ["Our DFT code, PBEsol DFPT Γ-point phonons with their ground state (2 atoms, 15×15×15 k-mesh): 85 s on 4 vCPUs (Intel Xeon)."]}}